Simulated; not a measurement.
{"film": "amorphous In–Ga–Zn oxide (In:Ga:Zn = 2:1:1)", "defect": "one or two trapped holes", "method": "Plane-wave PAW DFT in our DFT code, at the one k-point (¼, ¼, ¼) and at the film's own fixed lattice. r²SCAN found the structures, with the middle of a smooth cutoff at 330 eV in the searches and then at 540 eV. HSE06, DD-PBE0 and HISS are single points at those structures, at 510 eV. DD-PBE0 has 1/ε∞ = 0.267 of exact exchange, by the film's calculated ε∞, and HISS is a double range-separated hybrid. An even number of electrons was relaxed without spin, and then tested for a lower magnetic state in r²SCAN, but not in the hybrids. \"HSE06, relaxed\" is no single point, but has each structure converged again in HSE06. At each charge DFT relaxed starting structures about the site. Where a first round of those gave a form of the wanted sort, with an even number of electrons, a learned potential proposed more. The lowest form of that sort was taken, which needn't be the lowest in the cell. Where hops were searched, it then settled, step by step, into any lower minimum that it reaches with its charge kept, either over less than 0.2 eV or, if that minimum is no hop away, by a way no higher than its lowest hop. The film wasn't annealed about it. No atom comes or goes, and charge 0 is the perfect film. At +2 two O are bonded, as a peroxide. The first starts lay within about 3.5 Å of the chosen O, and were followed wherever they relaxed to. At +1 one hole is trapped, within 4.2 Å of the chosen O, and may lie on other atoms. A single hole counts as trapped if two atoms have at least 0.45 of its spin in r²SCAN, by Hirshfeld's moments. r²SCAN tends to spread a hole, and to distort the film too little about it. It may find none where a hybrid would, and the hybrids' single points may bind one too weakly. That, or a missed form, would make the correlation energy U too low. So a hole was also relaxed in HSE06 directly, with the metals pushed back from one O near the defect, and the spin set there. It began from r²SCAN's lowest minimum, or from the form with no hole, and r²SCAN's starts may include its result. In \"HSE06, relaxed\", levels and comparisons between sites take the lower of the two forms, unless that hole went over 4.2 Å away. Where it's over 0.1 eV the lower, those comparisons leave out the other methods' values that involve this charge, as a film's means always do. They leave out those values in every method where HSE06's hole didn't stay at the defect, and r²SCAN's lies over 0.2 eV above one that spread or went elsewhere. A formation energy has the Fermi level at the same method's conduction edge and has Kumagai and Oba's correction for a charge's images. A level (q/q′) is the Fermi level at which those charges' lowest forms tie. Unless they say otherwise, levels are counted from the same method's conduction edge in the perfect cell, with its atoms at rest, so a positive one is in the band. The valence edge is that cell's highest filled level, and a level under it means that the holes would rather be in the band. Two charges' forms may lie at different places, and what is calculated from both then includes the energy of that move. A site that has no such form, as one that traps nothing, has no value. Two sites that lead to one form count once. Each quantity is over the sites that have it in all the methods shown, if there are at least four, and a method that lacks over a fifth of its sites isn't shown. Any groups are by the metals about the defect's anion, or for a level or a filling about the O that was taken out.", "film's_making": "The film is modelled by 8 cubic, periodic and stoichiometric cells of 171 atoms, with no surface and no hydrogen of their own. A learned potential cooled each from a melt, at 10 K/ps from 1,900 to 700 K, at no pressure. r²SCAN relaxed the cells to zero pressure, though a cube keeps a shear stress of about 1 GPa, and aged them: it put a vacancy (neutral, and +2) or a proton at each O, or a hydride beside each metal atom, relaxed, undid that and relaxed again, and kept any form that was over 0.04 eV lower with no O–O or metal–metal bond. A wider search can still find lower ones. A sputtered or ALD film isn't made so, and its structure may differ.", "known_errors": {"levels": "At 30 sites of ten such defects in three compositions, r²SCAN's search was repeated with up to twice the starts and other random shakes. Of their 55 forms, 51 kept their energy within 0.05 eV. The other four differed by 0.3 to 0.5 eV (20 to 35% of r²SCAN's mean gap), two each way, so a search can miss a lower form. In cells four times as large, relaxed again in r²SCAN at the lower cutoff and with no new search, 55 formation energies moved by 0.13 eV, and 39 levels by 0.12 (root mean squares; both about 9% of that gap). Those of charged added O, of two holes and of two trapped electrons moved by up to 0.5. One lone hole spread further there. At the same structures, 16 r²SCAN levels differed in VASP by 0.04 eV, and 47 formation energies by 0.08 (root mean squares; 3 and 6% of that gap). From each method's conduction edge, 27 two-electron levels of added O, and of N, F or Cl in an O's place, lay on average 0.60 eV higher in r²SCAN than in the RPA with G₀W₀'s edge, and 0.42 higher in HSE06 (20 and 14% of G₀W₀'s gap). DD-PBE0's and HISS's differed from the RPA's by 2 and 4% of it (root mean squares)."}, "lab_check": {"levels": "No energy or level of this defect in an amorphous film was compared with a measurement, so those and their trends with composition are unchecked. We found no sound measured energy of a peroxide of In, Ga or Zn. In crystals, the enthalpies of making Li₂O₂, SrO₂ and BaO₂ from their metals' oxides and O₂ were compared with measured ones, at 298 K and with r²SCAN's harmonic modes. HSE06's were too high by 0.29 eV for each added O (a root mean square; 49% of their size), which misses our bar of 0.2 eV, DD-PBE0's by 49%, HISS's by 41% and r²SCAN's by 27%. HSE06's changes between metals were off by 17% of the measured changes, within our bar of 50%. In crystalline β-Ga₂O₃ a spin resonance is put down to a hole that traps itself on one O, though that is disputed. r²SCAN's search found none there, which is a miss. HSE06's direct relaxation was added after that, and so doesn't count, but traps one, with its level 0.14 eV (3% of the gap) over the valence edge. HSE06's gap of amorphous InGaZnO₄ is 21% under measured ones, and DD-PBE0's and HISS's are 8 to 9% over."}, "density_g/cm³": 6.1, "sites": "8 in 8 cells, each an O that was chosen for having the largest share of its cell's highest filled level in r²SCAN", "of_which_are_in_a_lower_form_of_their_cell,_to_which_the_defect_led,_and_needn't_be_typical": 1, "mean_gap_eV": {"r²SCAN": 1.23, "HSE06": 2.3, "DD-PBE0": 3.16, "HISS": 3.23, "HSE06, relaxed": 2.38}, "sites_with_a_form_from_r²SCAN's_search,_by_charge": {"+2": 8, "+1": 8}, "the level (+2/0) from the conduction edge, in eV": {"sites": 8, "mean": {"r²SCAN": -1.22, "HSE06": -1.38, "DD-PBE0": -1.75, "HISS": -1.83, "HSE06, relaxed": -1.41}, "standard_deviation": {"r²SCAN": 0.15, "HSE06": 0.16, "DD-PBE0": 0.16, "HISS": 0.19, "HSE06, relaxed": 0.16}, "least": {"r²SCAN": -1.44, "HSE06": -1.58, "DD-PBE0": -1.96, "HISS": -2.0, "HSE06, relaxed": -1.6}, "most": {"r²SCAN": -1.02, "HSE06": -1.12, "DD-PBE0": -1.48, "HISS": -1.46, "HSE06, relaxed": -1.14}}, "the level (+2/+1) from the conduction edge, in eV": {"sites": 8, "mean": {"HSE06, relaxed": -1.08}, "standard_deviation": {"HSE06, relaxed": 0.28}, "least": {"HSE06, relaxed": -1.38}, "most": {"HSE06, relaxed": -0.53}}, "the level (+1/0) from the conduction edge, in eV": {"sites": 8, "mean": {"HSE06, relaxed": -1.74}, "standard_deviation": {"HSE06, relaxed": 0.12}, "least": {"HSE06, relaxed": -1.87}, "most": {"HSE06, relaxed": -1.48}}, "the level (+2/0) over the valence edge, in eV": {"sites": 8, "mean": {"r²SCAN": 0.01, "HSE06": 0.93, "DD-PBE0": 1.41, "HISS": 1.4, "HSE06, relaxed": 0.97}, "standard_deviation": {"r²SCAN": 0.12, "HSE06": 0.1, "DD-PBE0": 0.11, "HISS": 0.12, "HSE06, relaxed": 0.11}, "least": {"r²SCAN": -0.18, "HSE06": 0.76, "DD-PBE0": 1.24, "HISS": 1.25, "HSE06, relaxed": 0.8}, "most": {"r²SCAN": 0.2, "HSE06": 1.08, "DD-PBE0": 1.56, "HISS": 1.57, "HSE06, relaxed": 1.12}}, "the level (+2/+1) over the valence edge, in eV": {"sites": 8, "mean": {"HSE06, relaxed": 1.3}, "standard_deviation": {"HSE06, relaxed": 0.24}, "least": {"HSE06, relaxed": 1.02}, "most": {"HSE06, relaxed": 1.69}}, "the level (+1/0) over the valence edge, in eV": {"sites": 8, "mean": {"HSE06, relaxed": 0.64}, "standard_deviation": {"HSE06, relaxed": 0.08}, "least": {"HSE06, relaxed": 0.47}, "most": {"HSE06, relaxed": 0.71}}, "the correlation energy U, which is the second electron's level less the first's, in eV": {"sites": 8, "mean": {"HSE06, relaxed": -0.66}, "standard_deviation": {"HSE06, relaxed": 0.28}, "least": {"HSE06, relaxed": -1.22}, "most": {"HSE06, relaxed": -0.35}}, "the formation energy at charge +2, in eV": {"sites": 8, "mean": {"r²SCAN": 2.45, "HSE06": 2.76, "DD-PBE0": 3.51, "HISS": 3.66, "HSE06, relaxed": 2.82}, "standard_deviation": {"r²SCAN": 0.3, "HSE06": 0.32, "DD-PBE0": 0.32, "HISS": 0.37, "HSE06, relaxed": 0.32}, "least": {"r²SCAN": 2.04, "HSE06": 2.23, "DD-PBE0": 2.96, "HISS": 2.92, "HSE06, relaxed": 2.28}, "most": {"r²SCAN": 2.87, "HSE06": 3.16, "DD-PBE0": 3.91, "HISS": 3.99, "HSE06, relaxed": 3.2}}, "the formation energy at charge +1, in eV": {"sites": 8, "mean": {"HSE06, relaxed": 1.74}, "standard_deviation": {"HSE06, relaxed": 0.12}, "least": {"HSE06, relaxed": 1.48}, "most": {"HSE06, relaxed": 1.87}}}